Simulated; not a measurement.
{"formula": "CdZnO2", "space_group": "Cm", "property": "Bader charges", "method": {"name": "r²SCAN, with Bader's analysis of the density", "program": "our DFT code", "known_error": "In our tests on over 100 crystals, our DFT code's and VASP's mean charges of an element differed by 0.01 e in the median, and by about 0.3 e at most, in perchlorates, where our DFT code's match a calculation with all the electrons."}, "notes": ["A Bader charge is not an oxidation state: in a salt it's usually smaller, and in an alloy it also counts how the atoms share the space.", "Our own script averages the atoms' charges, and gives any maximum of the density on a bond between two like atoms of a non-metal or metalloid to those atoms.", "The remaining notes are on the crystal's structure and ground state.", "The gap of an oxide of Zn, Cd, In or tetravalent Sn in r²SCAN is often half the real one."], "caution": "The crystal's structure or ground state is in some doubt; see the notes after the results.", "structure": {"cell": {"a": 12.443, "b": 3.156, "c": 5.298, "beta": 89.41}, "sites": [["Cd", "2a", 0, 0, 0], ["Cd", "2a", 0.2399, 0, 0.0548], ["Zn", "2a", 0.3644, 0, 0.4908], ["Zn", "2a", 0.6288, 0, 0.538], ["O", "2a", 0.2176, 0, 0.6429], ["O", "2a", 0.4862, 0, 0.7007], ["O", "2a", 0.615, 0, 0.1701], ["O", "2a", 0.8548, 0, 0.2432]], "relaxed_in": "r²SCAN", "starting_structure": "a calculated one from the Alexandria database"}, "values": {"mean_charges_e": {"Cd": 1.23, "Zn": 1.27, "O": -1.25}, "mean_basin_volumes_Å3": {"Cd": 15.1, "Zn": 10.8, "O": 13.1}}, "ground_state": {"method": "r²SCAN", "program": "our DFT code", "energy_above_hull_meV_per_atom": 85, "magnetic_order": "none"}, "notes_on_the_results": {"notes": ["The remaining notes are on the crystal's structure and ground state.", "Another structure of this formula, one from Alexandria in space group Pna2_1, lies 44 meV per atom below the crystal."]}, "run_times": {"this_property": ["Our DFT code, r²SCAN single point with Bader charges (8 atoms, 360 k-points): 27 s on 4 vCPUs (AMD EPYC)."]}}